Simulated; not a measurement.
{"formula": "C6H22Cl4N2Sn", "space_group": "P-1", "property": "spin–orbit splittings at the band edges", "method": {"name": "r²SCAN with spin–orbit coupling", "program": "dft", "known_error": "In our tests on 11 semiconductors with no atom heavier than tellurium, r²SCAN's split-off energies were typically 5% under the measured ones (in Carrier and Wei, arXiv:cond-mat/0403409), while its gaps are usually too narrow, and its spin splittings have had only one test against measurement (Sakano et al., arXiv:1205.3005)."}, "notes": ["The bands, and so the gap, were made self-consistent with spin–orbit coupling, with no atom moved.", "The crystal has an inversion, which with time reversal keeps every level twofold, so no band's spins are split.", "Coordinates of k are in the reciprocal axes of the conventional cell.", "The remaining notes are on the crystal's structure and ground state.", "In a crystal of molecules, the gap in r²SCAN+rVV10 was typically 35 to 45% narrower than by G₀W₀ in our tests."], "structure": {"cell": {"a": 6.559, "b": 7.226, "c": 8.123, "alpha": 108.54, "beta": 98.49, "gamma": 93.7}, "sites": [["N", "2i", 0.2427, 0.6505, 0.2988], ["H", "2i", 0.0637, 0.731, 0.5003], ["H", "2i", 0.1202, 0.5585, 0.2089], ["H", "2i", 0.1979, 0.5216, 0.4902], ["H", "2i", 0.2013, 0.2808, 0.9135], ["H", "2i", 0.2186, 0.0443, 0.7602], ["H", "2i", 0.2417, 0.7875, 0.2836], ["H", "2i", 0.338, 0.7618, 0.5739], ["H", "2i", 0.3833, 0.1276, 0.9724], ["H", "2i", 0.4359, 0.4255, 0.2683], ["H", "2i", 0.4325, 0.3297, 0.6423], ["H", "2i", 0.4569, 0.5709, 0.1289], ["Sn", "1a", 0, 0, 0], ["C", "2i", 0.2077, 0.6677, 0.479], ["C", "2i", 0.2312, 0.1303, 0.8989], ["C", "2i", 0.4407, 0.5732, 0.2606], ["Cl", "2i", 0.1552, 0.6646, 0.8915], ["Cl", "2i", 0.2469, 0.0914, 0.3097]], "relaxed_in": "r²SCAN+rVV10", "starting_structure": "a measured one from the Crystallography Open Database"}, "values": {"r²SCAN_gap_without_the_coupling_eV": 4.95, "r²SCAN_gap_with_the_coupling_eV": 4.95, "valence_top_at": "near k = (0.17, −0.04, 0.17)", "conduction_bottom_at": "Γ", "valence_spin_splitting_meV": 0, "valence_spin_splitting_coefficient_α_eV_Å": 0, "conduction_spin_splitting_meV": 0, "conduction_spin_splitting_coefficient_α_eV_Å": 0}, "ground_state": {"method": "r²SCAN+rVV10", "program": "dft", "energy_above_hull_meV_per_atom": 75, "magnetic_order": "none"}, "notes_on_the_results": {"notes": ["Without the coupling, neither edge is a threefold level that lies clear of the other bands, so no split-off energy is given.", "The remaining notes are on the crystal's structure and ground state.", "Its volume ends 6% smaller than in the measured structure from which it began. The calculation leaves out thermal and zero-point expansion."]}, "run_times": {"this_property": ["r²SCAN single point, 2 runs (35 atoms): 6 s (30 k-points) and 9 s (120 k-points) on 16 vCPUs.", "r²SCAN single point with band energies, 2 runs (35 atoms, 30 k-points): 7 s (bands at 113 k-points) and 7 s (bands at 31 k-points) on 16 vCPUs (AMD EPYC).", "r²SCAN+SOC single point with band energies (35 atoms, 30 k-points, with a search for the band edges over many further k-points): 13 s on 16 vCPUs (AMD EPYC).", "Together these used 11 vCPU-minutes."]}}